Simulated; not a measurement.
{"step": "CH2CH2I* → CH2CHI* + H*", "face": "W(110)", "about": "Part of a network of reactions for the thermal atomic layer deposition of W on itself. The slab was cut from the crystal at rev-vdW-DF2's lattice (a = 3.172 Å), and is 6.7 Å thick, with its lowest 50% of atoms held. In rev-vdW-DF2's tests of this slab with Cl, CO and an adatom, a finer k-mesh than the energies' moved an energy of adsorption by up to 0.04 eV (2.1%), a wider cell (where the site was the same) by 0.010 eV (0.5%), and more held layers by 0.02 eV (0.8%), where the percentages are of those energies' mean size.", "method": "Plane-wave PAW DFT in our DFT code. rev-vdW-DF2 made the structures and vibrations, from starts that learned potentials proposed, and r²SCAN+rVV10, optB88-vdW and RPBE are single points on those structures. optB88-vdW is close kin to rev-vdW-DF2, so their agreement shows little, and RPBE has no dispersion, so it binds large fragments too weakly. A star marks what is adsorbed. Each fragment is alone in its cell on a clean face, where a film that grows is crowded and rough. Energies are electronic, with no zero-point energy unless they say so. The slab is W64, with its lowest 32 atoms held, in a cell of 1.14 nm² by 25 Å, with a dipole correction. Its k-mesh is 3×3 for structures and 3×3 for energies, which are extrapolated from a Gaussian smearing of 0.2 eV. Each energy had a search for lower electronic states. rev-vdW-DF2's also tested for a magnet, and the other methods have spin only where it found one. Wavenumbers are with the slab held still, so by the reduced mass the stretch of a bond to one of its atoms is too low, by up to about half where that atom is much the lighter. Reactants and products are each at their lowest found, and apart, from runs that aren't among those timed here. Atoms count as bonded within 1.22 times the sum of their covalent radii plus 0.1 Å, and hollows of different stacking aren't told apart.", "search": "The learned potential PET-MAD began 36 scans and 80 guesses with the bonds half made, and refined the lowest. Another learned potential climbed from 32 copies of the lowest tops. DFT tried 2 of the lowest paths, and a lower one may exist. Moves between sites and conformers are taken to be faster than the step. One calculator jumped between all these structures, which is the likely cause of any warning on its trajectory's energy.", "known_errors": ["Against 15 barriers of small molecules on Ru, Rh, Ir and NiAl, derived from measurements (three are those of functionals that match molecular beams, one of them RPBE), the mean absolute error was 0.41 eV (46% of the mean size) in rev-vdW-DF2, 0.50 (55%) in r²SCAN+rVV10, 0.35 (39%) in optB88-vdW and 0.16 (18%) in RPBE. On average rev-vdW-DF2 put the 7 from the gas 0.56 eV (77%) too low, the 5 splittings on the surface 0.29 eV (31%) too low and the 3 recombinations 0.28 eV (22%) too high. In rev-vdW-DF2, 29 differences between them of over 0.2 eV (0.87 on average) were 58% off, and 86% had the right sign. So rev-vdW-DF2 missed our pass mark (0.2 eV and 25%, with differences under 50% off and 85% right in sign). RPBE met it. Trends between faces are barely tested. No measured case had a halogen, a precursor or a large ligand, or was on Mo or a silicide.", "A random 162 steps were searched again on PET-MAD alone, about three times as hard and from another seed. In rev-vdW-DF2 its top was over 0.1 eV lower (about 14% of a typical barrier) in 24, and that much higher in 11. Only 10 of the lower ones were converged saddles that lead to the products, and those were at most 0.5 eV lower.", "As a test of the program alone, VASP made r²SCAN+rVV10 single points on the same structures for 1099 steps of smaller fragments without spin. Its barriers differed from our DFT code's by a mean 0.004 eV (0.6% of their mean size), and by at most 0.03."], "outcome": "On the lowest proposed path DFT couldn't converge this step's saddle, so the barrier is only an estimate, which may be too high or too low. The top is no stationary point: DFT relaxed it with its reacting coordinates held where PET-MAD's path was highest, and with springs on any other bond within the adsorbate that was about to part. Its distances from the slab were held too, as a first relaxation slid away from that point or was otherwise unsound. ", "in_rev-vdW-DF2": {"apart": {"CH2CH2I*": "C to 2 W; H to 1 W; I to 2 W", "H*": "H to 3 W"}, "at_the_top": {"bonds_to_the_slab_Å": {"C1–W(s)": [2.34, 2.37, 2.38], "H3–W(s)": [2.06], "C4–W(s)": [2.14], "I7–W(s)": [2.71, 2.72, 2.8]}, "own_bonds_Å": {"C1–H2": 1.13, "C1–H3": 1.16, "C1–C4": 1.51, "C4–H5": 1.09, "C4–H6": 1.16, "C4–I7": 2.56}, "bader_charge_e": -1.01, "bader_charges_e": {"C1": -0.5, "H2": 0.02, "H3": -0.02, "C4": -0.31, "H5": 0.01, "H6": 0.03, "I7": -0.24}, "work_function_eV": {"clean": 5.02, "with_it": 4.29}, "d_band_centre_of_the_bonded_atoms_when_clean_eV": 0.0, "largest_move_of_a_slab_atom_Å": 0.27, "wavenumbers_cm-1": "133i 67 113 147 270 299 362 518 638 770 937 953 1066 1131 1199 1286 1433 2373 2469 2677 2985", "structure_Å": "C1 0.00 0.00 1.75; H2 0.83 -0.63 2.19; H3 -0.97 -0.57 2.01; C4 -0.02 1.40 2.32; H5 0.55 1.42 3.25; H6 -1.09 1.70 2.63; I7 2.00 2.96 2.19; W(s) -1.45 -0.70 0.01; W(s) 1.36 -0.77 0.00; W(s) 0.33 1.83 0.25; W(s) 3.22 1.82 0.04; W(s) 2.24 4.53 0.00"}}, "notes": ["CH2CHI* has no energy, as it relaxed to C2H2* + H* + I*.", "In rev-vdW-DF2, r²SCAN+rVV10, optB88-vdW, RPBE the top lies below the reactants or the products, so the barrier is at least the rise to the higher of those."], "run_times": ["a search for a fragment's poses with the learned potential PET-MAD (71 atoms): 346 s on 16 vCPUs (AMD EPYC).", "a search for a step's saddles with the learned potential PET-MAD (71 atoms): 3,266 s on 16 vCPUs (Intel Xeon).", "rev-vdW-DF2 search for a saddle and its ends in our DFT code, with the learned potential PET-MAD choosing the steps (71 atoms): 5,866 s on 16 vCPUs (AMD EPYC).", "rev-vdW-DF2 relaxation of a slab in our DFT code (64 atoms): 78 s on 16 vCPUs (Intel Xeon).", "rev-vdW-DF2 single point on a slab in our DFT code, with a search for lower electronic states, 3 runs (64 to 71 atoms): 122 to 322 s each on 16 vCPUs (AMD EPYC, Intel Xeon).", "r²SCAN+rVV10 single point on a slab in our DFT code, with a search for lower electronic states, 2 runs (64 to 71 atoms): 151 to 235 s each on 16 vCPUs (AMD EPYC).", "optB88-vdW single point on a slab in our DFT code, with a search for lower electronic states, 2 runs (64 to 71 atoms): 45 to 89 s each on 16 vCPUs (AMD EPYC).", "RPBE single point on a slab in our DFT code, with a search for lower electronic states, 2 runs (64 to 71 atoms): 29 to 82 s each on 16 vCPUs (AMD EPYC, Intel Xeon).", "searches for saddles and their ends with a learned potential, and not DFT (71 atoms): 30 s on one shared H100.", "rev-vdW-DF2 relaxation of a held top in our DFT code, with the learned potential PET-MAD choosing the steps (71 atoms): 313 s on 16 vCPUs (AMD EPYC).", "rev-vdW-DF2 force constants of an adsorbate by finite differences in our DFT code, 2 runs (71 atoms): 1,365 to 2,214 s each on 16 vCPUs (Intel Xeon)."]}